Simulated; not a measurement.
{"formula": "Cu3Zn2", "space_group": "R-3m", "property": "orbital make-up of the electronic states", "method": {"name": "r²SCAN, with Löwdin's projections of the states", "program": "our DFT code", "known_error": "In our tests on 61 crystals, our DFT code and VASP agreed within 0.05 eV on a centre and 1 point on a share nine times in ten, but another choice of orbitals often changes a share by 10 to 60% of itself, and typically moves a centre by 0.1 eV, or by 0.3 for an early metal's d and 0.7 for a metal's p."}, "notes": ["Our DFT code projects the states on free atoms' orbitals, made orthogonal by Löwdin's method, and our own script averages over energy, so counts and shares are approximate.", "A shell's centre is the mean energy of the middle 80% of its filled states, over all its element's atoms, and its marks are the means around their 10% and 90% points. Its count includes its share of the bonds, so a formally empty shell has one too.", "In our tests against measurement (in arXiv:1505.05245 and arXiv:2007.11150), r²SCAN put the d states of Zn and Cd 1.6 to 3.2 eV too high.", "Energies are from the Fermi level, and states are counted down to −12 eV, or −17 for Zn 3d. A shell may have gaps between its marks, so its centre is a mean and needn't be a level. Weight in a distant band can pull a mark far out, and the centre too.", "Densities of states are of both spins, and are converged to about 5%, except beside narrow peaks and in dips. Those at the Fermi level are averaged over about 0.1 eV, so beside a steep edge they take in its tail."], "caution": "Some of these results are doubtful; see the notes after them.", "structure": {"cell": {"a": 2.614, "c": 31.168}, "sites": [["Cu", "3a", 0, 0, 0], ["Cu", "6c", 0, 0, 0.1991], ["Zn", "6c", 0, 0, 0.4004]], "relaxed_in": "r²SCAN", "starting_structure": "a calculated one from the Alexandria database"}, "values": {"filled_shells": {"Cu 3d": {"electrons_per_atom": 9.8, "centre_eV": -3.17, "lower_mark_eV": -4.5, "upper_mark_eV": -2.0}, "Zn 3d": {"electrons_per_atom": 10.0, "centre_eV": -7.98, "lower_mark_eV": -8.6, "upper_mark_eV": -7.3}}, "states_at_the_fermi_level_per_eV_per_atom": 0.27, "mean_states_per_eV_per_atom_in_ranges_from_the_fermi_level": {"−1.5 to 0 eV": 0.32, "−0.3 to 0 eV": 0.27, "0 to 0.3 eV": 0.26, "0 to 1.5 eV": 0.23}, "shares_at_the_fermi_level_percent": {"Cu 3d": 19, "Zn 3d": 1, "the rest": 80}, "states_at_the_fermi_level_per_eV_per_atom_of_its_element": {"Cu 3d": 0.088, "Zn 3d": 0.007}}, "ground_state": {"method": "r²SCAN", "program": "our DFT code", "energy_above_hull_meV_per_atom": 49, "magnetic_order": "none"}, "notes_on_the_results": {"notes": ["Within 1.5 eV of the Fermi level the density of states, per eV and atom and averaged over about 0.1 eV, is highest (0.47) at the lower end of that range. Within 1.5 eV of the Fermi level it is lowest (0.19) at the upper end of that range.", "The rest of the states lies in shells that aren't named, such as most elements' outer s, or in no orbital, as between the atoms. At the Fermi level it is so large that the named shells are a poor description. Most metals' empty p shells aren't projected on, so their neighbours' counts and shares take in part of that weight.", "The remaining notes are on the crystal's structure and ground state.", "Another structure of this formula, one from Alexandria in space group Fdd2, lies 32 meV per atom below the crystal."]}, "run_times": {"this_property": ["Our DFT code, r²SCAN single point with density of states (5 atoms, 16×16×16 k-mesh, 29×29×29 k-mesh for the density of states): 59 s on 16 vCPUs (Intel Xeon)."]}}